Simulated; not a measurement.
{"material": "amorphous Sc₀.₆Sr₀.₄O₀.₇₉N₀.₃₄ on 4H-SiC", "family": "amorphous insulators on GaN and silicon carbide", "design": {"channel": "4H-SiC", "host": "Sc", "guest": "Sr", "share": 0.4, "nitrogen": 0.3}, "what": "one periodic stack of amorphous Sc₀.₆Sr₀.₄O₀.₇₉N₀.₃₄ and 4H-SiC(0001), with two interfaces", "formula": "Sc30Sr20C120H24N20O47Si120", "method": "Quenched from the melt with the learned potential PET-MAD, and partly relaxed in r²SCAN with the channel's inner planes held. The barriers use this stack's line-up, HSE06 edges for the channel, and dielectric-dependent PBE0 edges for the vibrating glass. The channel is two mirrored halves, whose backs are capped with hydrogen and face each other across a gap.", "check_against_measurements": {"summary": "Barriers for holes were compared with 18 photoemission values from three groups, mostly of simple oxides on GaN. A change of insulator within one group's values was 0.63 eV off, against 1.03 eV for predicting no change, but among the metal oxides alone it was hardly better than predicting no change. Barriers for electrons failed the same check (1.6 eV off, no better than no change), and oxynitrides, the interface's own dipole and the other properties are unchecked.", "properties": {"barrier for holes": {"bar": "missed, with an error in a change of 0.63 eV, where 0.5 was allowed and predicting no change gives 1.03", "least_change_taken_as_resolved": "0.65 eV"}}, "failed": {"barrier for electrons": "an error in a change of 1.63 eV, against a bar of 0.50 and 1.60 for predicting no change"}}, "known_limit": "Against 12 measured cases on GaN and SiC, ten of this method's conduction edges were within about 0.8 eV, as often high as low. MgO's was about 3 eV too low, and that of an oxide of Al and Ti 1.5 eV too high. So a change in the barrier for electrons between insulators was no better than predicting none.", "caveats": ["By our own rule, a cell is partly crystallised if its cations' strongest Bragg peak is over half a perfect crystal's. Glassy ones have 0.15 to 0.4 of it, and some lie between.", "The hybrid's gaps of these glasses can miss those of real films by about 2 eV either way. Silica's is 9.9 eV against a measured 8.9 (Afanas'ev and Stesmans, 2000), and MgO's barriers on GaN are 2.3 eV for holes and 0.1 for electrons, against a measured 1.2 and 2.8 (Supardan and colleagues, 2019)."], "quench_ps": 13.8, "partly_crystallised": false, "strongest_bragg_peak_of_the_cations": 0.216, "barriers_ev": {"electrons": 0.044, "holes": 0.411}, "r2scan_gap_at_one_k_point_ev": 1.423, "largest_force_left_ev_angstrom": 0.093, "structure_from_learned_potential": {"lattice_angstrom": [[9.228, 5.328, 0.0], [-9.228, 5.328, 0.0], [0.0, 0.0, 49.903]], "sites_fractional": [["Si", 0.0037, 0.5105, 0.5517], ["Si", 0.1726, 0.8376, 0.5492], ["Si", 0.0001, 0.0045, 0.5504], ["Si", 0.1635, 0.3341, 0.5494], ["Si", 0.3352, 0.669, 0.5496], ["Si", 0.3368, 0.1703, 0.551], ["Si", 0.4981, 0.4993, 0.5487], ["Si", 0.6715, 0.8382, 0.552], ["Si", 0.5018, 0.0019, 0.5488], ["Si", 0.6684, 0.3389, 0.5501], ["Si", 0.8353, 0.6695, 0.5426], ["Si", 0.8346, 0.1683, 0.5491], ["C", 0.1701, 0.6707, 0.5368], ["C", 0.3359, 0.0035, 0.5365], ["C", 0.1678, 0.1685, 0.5374], ["C", 0.3322, 0.5013, 0.5367], ["C", 0.503, 0.8346, 0.5373], ["C", 0.5014, 0.3354, 0.5366], ["C", 0.6671, 0.6693, 0.537], ["C", 0.8347, 0.0013, 0.5368], ["C", 0.6679, 0.1705, 0.537], ["C", 0.8352, 0.5023, 0.5366], ["C", 0.0034, 0.8378, 0.5372], ["C", 0.9996, 0.339, 0.5371], ["Si", 0.1677, 0.6671, 0.499], ["Si", 0.3341, 0.0007, 0.4989], ["Si", 0.1667, 0.1672, 0.4993], ["Si", 0.3325, 0.4998, 0.4988], ["Si", 0.5006, 0.8337, 0.4992], ["Si", 0.4996, 0.3329, 0.499], ["Si", 0.6661, 0.6673, 0.4983], ["Si", 0.8335, 0.0004, 0.4991], ["Si", 0.6665, 0.1672, 0.499], ["Si", 0.8336, 0.4993, 0.4983], ["Si", 0.0013, 0.8349, 0.4983], ["Si", 0.0001, 0.3346, 0.4992], ["C", 0.1667, 0.5, 0.4862], ["C", 0.3333, 0.8333, 0.4862], ["C", 0.1667, 1.0, 0.4862], ["C", 0.3333, 0.3333, 0.4862], ["C", 0.5, 0.6667, 0.4862], ["C", 0.5, 0.1667, 0.4862], ["C", 0.6667, 0.5, 0.4862], ["C", 0.8333, 0.8333, 0.4862], ["C", 0.6667, 1.0, 0.4862], ["C", 0.8333, 0.3333, 0.4862], ["C", 0.0, 0.6667, 0.4862], ["C", 0.0, 0.1667, 0.4862], ["Si", 0.1667, 0.5, 0.4482], ["Si", 0.3333, 0.8333, 0.4482], ["Si", 0.1667, 1.0, 0.4482], ["Si", 0.3333, 0.3333, 0.4482], ["Si", 0.5, 0.6667, 0.4482], ["Si", 0.5, 0.1667, 0.4482], ["Si", 0.6667, 0.5, 0.4482], ["Si", 0.8333, 0.8333, 0.4482], ["Si", 0.6667, 1.0, 0.4482], ["Si", 0.8333, 0.3333, 0.4482], ["Si", 0.0, 0.6667, 0.4482], ["Si", 0.0, 0.1667, 0.4482], ["C", 0.1667, 0.6667, 0.4356], ["C", 0.3333, 0.0, 0.4356], ["C", 0.1667, 0.1667, 0.4356], ["C", 0.3333, 0.5, 0.4356], ["C", 0.5, 0.8333, 0.4356], ["C", 0.5, 0.3333, 0.4356], ["C", 0.6667, 0.6667, 0.4356], ["C", 0.8333, 0.0, 0.4356], ["C", 0.6667, 0.1667, 0.4356], ["C", 0.8333, 0.5, 0.4356], ["C", 0.0, 0.8333, 0.4356], ["C", 0.0, 0.3333, 0.4356], ["Si", 0.1667, 0.6667, 0.3978], ["Si", 0.3333, 0.0, 0.3978], ["Si", 0.1667, 0.1667, 0.3978], ["Si", 0.3333, 0.5, 0.3978], ["Si", 0.5, 0.8333, 0.3978], ["Si", 0.5, 0.3333, 0.3978], ["Si", 0.6667, 0.6667, 0.3978], ["Si", 0.8333, 0.0, 0.3978], ["Si", 0.6667, 0.1667, 0.3978], ["Si", 0.8333, 0.5, 0.3978], ["Si", 0.0, 0.8333, 0.3978], ["Si", 0.0, 0.3333, 0.3978], ["C", 1.0, 0.5, 0.3853], ["C", 0.1667, 0.8333, 0.3853], ["C", 0.0, 0.0, 0.3853], ["C", 0.1667, 0.3333, 0.3853], ["C", 0.3333, 0.6667, 0.3853], ["C", 0.3333, 0.1667, 0.3853], ["C", 0.5, 0.5, 0.3853], ["C", 0.6667, 0.8333, 0.3853], ["C", 0.5, 1.0, 0.3853], ["C", 0.6667, 0.3333, 0.3853], ["C", 0.8333, 0.6667, 0.3853], ["C", 0.8333, 0.1667, 0.3853], ["Si", 1.0, 0.5, 0.3473], ["Si", 0.1667, 0.8333, 0.3473], ["Si", 0.0, 0.0, 0.3473], ["Si", 0.1667, 0.3333, 0.3473], ["Si", 0.3333, 0.6667, 0.3473], ["Si", 0.3333, 0.1667, 0.3473], ["Si", 0.5, 0.5, 0.3473], ["Si", 0.6667, 0.8333, 0.3473], ["Si", 0.5, 1.0, 0.3473], ["Si", 0.6667, 0.3333, 0.3473], ["Si", 0.8333, 0.6667, 0.3473], ["Si", 0.8333, 0.1667, 0.3473], ["C", 0.1667, 0.6667, 0.3347], ["C", 0.3333, 0.0, 0.3347], ["C", 0.1667, 0.1667, 0.3347], ["C", 0.3333, 0.5, 0.3347], ["C", 0.5, 0.8333, 0.3347], ["C", 0.5, 0.3333, 0.3347], ["C", 0.6667, 0.6667, 0.3347], ["C", 0.8333, 0.0, 0.3347], ["C", 0.6667, 0.1667, 0.3347], ["C", 0.8333, 0.5, 0.3347], ["C", 0.0, 0.8333, 0.3347], ["C", 0.0, 0.3333, 0.3347], ["H", 0.1667, 0.6667, 0.3133], ["H", 0.3333, 0.0, 0.3133], ["H", 0.1667, 0.1667, 0.3133], ["H", 0.3333, 0.5, 0.3133], ["H", 0.5, 0.8333, 0.3133], ["H", 0.5, 0.3333, 0.3133], ["H", 0.6667, 0.6667, 0.3133], ["H", 0.8333, 0.0, 0.3133], ["H", 0.6667, 0.1667, 0.3133], ["H", 0.8333, 0.5, 0.3133], ["H", 0.0, 0.8333, 0.3133], ["H", 0.0, 0.3333, 0.3133], ["Si", 0.9978, 0.5017, 0.9976], ["Si", 0.1714, 0.8397, 0.9976], ["Si", 0.9987, 0.0008, 0.0007], ["Si", 0.1642, 0.3361, 0.9973], ["Si", 0.3311, 0.6703, 0.0082], ["Si", 0.3336, 0.1721, 0.9981], ["Si", 0.5054, 0.5005, 0.0004], ["Si", 0.6593, 0.8294, 0.9985], ["Si", 0.5033, 0.007, 1.0], ["Si", 0.668, 0.3378, 0.9996], ["Si", 0.8334, 0.6718, 0.9998], ["Si", 0.8364, 0.1703, 0.9992], ["C", 0.1636, 0.6689, 0.0124], ["C", 0.3354, 0.0052, 0.0118], ["C", 0.1668, 0.1711, 0.0119], ["C", 0.3348, 0.5026, 0.0116], ["C", 0.4995, 0.8381, 0.013], ["C", 0.5001, 0.3335, 0.0128], ["C", 0.6665, 0.6692, 0.0129], ["C", 0.8286, 0.9985, 0.0118], ["C", 0.6696, 0.171, 0.0124], ["C", 0.8336, 0.5036, 0.012], ["C", 0.0031, 0.8359, 0.0124], ["C", 0.0013, 0.3374, 0.012], ["Si", 0.1648, 0.667, 0.0509], ["Si", 0.3333, 0.0015, 0.0498], ["Si", 0.1666, 0.1674, 0.0498], ["Si", 0.3331, 0.4991, 0.0508], ["Si", 0.501, 0.8352, 0.0513], ["Si", 0.5003, 0.3329, 0.0504], ["Si", 0.6674, 0.6673, 0.0504], ["Si", 0.8325, 0.9995, 0.0499], ["Si", 0.6674, 0.168, 0.0502], ["Si", 0.8332, 0.5002, 0.0499], ["Si", 0.0009, 0.8339, 0.0501], ["Si", 1.0, 0.3337, 0.0498], ["C", 0.1667, 0.5, 0.063], ["C", 0.3333, 0.8333, 0.063], ["C", 0.1667, 1.0, 0.063], ["C", 0.3333, 0.3333, 0.063], ["C", 0.5, 0.6667, 0.063], ["C", 0.5, 0.1667, 0.063], ["C", 0.6667, 0.5, 0.063], ["C", 0.8333, 0.8333, 0.063], ["C", 0.6667, 1.0, 0.063], ["C", 0.8333, 0.3333, 0.063], ["C", 0.0, 0.6667, 0.063], ["C", 0.0, 0.1667, 0.063], ["Si", 0.1667, 0.5, 0.1009], ["Si", 0.3333, 0.8333, 0.1009], ["Si", 0.1667, 1.0, 0.1009], ["Si", 0.3333, 0.3333, 0.1009], ["Si", 0.5, 0.6667, 0.1009], ["Si", 0.5, 0.1667, 0.1009], ["Si", 0.6667, 0.5, 0.1009], ["Si", 0.8333, 0.8333, 0.1009], ["Si", 0.6667, 1.0, 0.1009], ["Si", 0.8333, 0.3333, 0.1009], ["Si", 0.0, 0.6667, 0.1009], ["Si", 0.0, 0.1667, 0.1009], ["C", 0.1667, 0.6667, 0.1135], ["C", 0.3333, 0.0, 0.1135], ["C", 0.1667, 0.1667, 0.1135], ["C", 0.3333, 0.5, 0.1135], ["C", 0.5, 0.8333, 0.1135], ["C", 0.5, 0.3333, 0.1135], ["C", 0.6667, 0.6667, 0.1135], ["C", 0.8333, 0.0, 0.1135], ["C", 0.6667, 0.1667, 0.1135], ["C", 0.8333, 0.5, 0.1135], ["C", 0.0, 0.8333, 0.1135], ["C", 0.0, 0.3333, 0.1135], ["Si", 0.1667, 0.6667, 0.1514], ["Si", 0.3333, 0.0, 0.1514], ["Si", 0.1667, 0.1667, 0.1514], ["Si", 0.3333, 0.5, 0.1514], ["Si", 0.5, 0.8333, 0.1514], ["Si", 0.5, 0.3333, 0.1514], ["Si", 0.6667, 0.6667, 0.1514], ["Si", 0.8333, 0.0, 0.1514], ["Si", 0.6667, 0.1667, 0.1514], ["Si", 0.8333, 0.5, 0.1514], ["Si", 0.0, 0.8333, 0.1514], ["Si", 0.0, 0.3333, 0.1514], ["C", 1.0, 0.5, 0.1639], ["C", 0.1667, 0.8333, 0.1639], ["C", 0.0, 0.0, 0.1639], ["C", 0.1667, 0.3333, 0.1639], ["C", 0.3333, 0.6667, 0.1639], ["C", 0.3333, 0.1667, 0.1639], ["C", 0.5, 0.5, 0.1639], ["C", 0.6667, 0.8333, 0.1639], ["C", 0.5, 1.0, 0.1639], ["C", 0.6667, 0.3333, 0.1639], ["C", 0.8333, 0.6667, 0.1639], ["C", 0.8333, 0.1667, 0.1639], ["Si", 1.0, 0.5, 0.2018], ["Si", 0.1667, 0.8333, 0.2018], ["Si", 0.0, 0.0, 0.2018], ["Si", 0.1667, 0.3333, 0.2018], ["Si", 0.3333, 0.6667, 0.2018], ["Si", 0.3333, 0.1667, 0.2018], ["Si", 0.5, 0.5, 0.2018], ["Si", 0.6667, 0.8333, 0.2018], ["Si", 0.5, 1.0, 0.2018], ["Si", 0.6667, 0.3333, 0.2018], ["Si", 0.8333, 0.6667, 0.2018], ["Si", 0.8333, 0.1667, 0.2018], ["C", 0.1667, 0.6667, 0.2145], ["C", 0.3333, 0.0, 0.2145], ["C", 0.1667, 0.1667, 0.2145], ["C", 0.3333, 0.5, 0.2145], ["C", 0.5, 0.8333, 0.2145], ["C", 0.5, 0.3333, 0.2145], ["C", 0.6667, 0.6667, 0.2145], ["C", 0.8333, 0.0, 0.2145], ["C", 0.6667, 0.1667, 0.2145], ["C", 0.8333, 0.5, 0.2145], ["C", 0.0, 0.8333, 0.2145], ["C", 0.0, 0.3333, 0.2145], ["H", 0.1667, 0.6667, 0.2359], ["H", 0.3333, 0.0, 0.2359], ["H", 0.1667, 0.1667, 0.2359], ["H", 0.3333, 0.5, 0.2359], ["H", 0.5, 0.8333, 0.2359], ["H", 0.5, 0.3333, 0.2359], ["H", 0.6667, 0.6667, 0.2359], ["H", 0.8333, 0.0, 0.2359], ["H", 0.6667, 0.1667, 0.2359], ["H", 0.8333, 0.5, 0.2359], ["H", 0.0, 0.8333, 0.2359], ["H", 0.0, 0.3333, 0.2359], ["Sr", 0.1423, 0.698, 0.8832], ["O", 0.2782, 0.7941, 0.8115], ["O", 0.1182, 0.7684, 0.758], ["Sc", 0.3551, 0.5911, 0.6605], ["Sc", 0.8037, 0.3567, 0.8349], ["Sc", 0.3564, 0.0167, 0.9457], ["N", 0.5124, 0.1694, 0.9193], ["N", 0.2602, 0.7914, 0.6936], ["Sc", 0.3305, 0.4851, 0.6047], ["O", 0.1339, 0.4548, 0.7354], ["N", 0.7767, 0.277, 0.7511], ["N", 0.1136, 0.1615, 0.7523], ["Sc", 0.5203, 0.8536, 0.6063], ["Sc", 0.8374, 0.0125, 0.8344], ["N", 0.9616, 0.7529, 0.908], ["N", 0.4033, 0.8042, 0.7488], ["O", 0.673, 0.3491, 0.5826], ["Sc", 0.106, 0.1995, 0.7112], ["Sr", 0.6432, 0.6526, 0.8129], ["N", 0.1692, 0.3451, 0.963], ["O", 0.8081, 0.173, 0.8503], ["Sr", 0.5697, 0.2012, 0.7185], ["O", 0.0414, 0.0834, 0.9107], ["N", 0.183, 0.8403, 0.9637], ["Sc", 0.0666, 0.2833, 0.6565], ["O", 0.5963, 0.0248, 0.6908], ["O", 0.9013, 0.0916, 0.7971], ["Sc", 0.0181, 0.3745, 0.9406], ["Sc", 0.8352, 0.0181, 0.612], ["Sc", 0.7054, 0.1724, 0.6588], ["O", 0.4945, 0.5043, 0.581], ["O", 0.0007, 0.9989, 0.5834], ["O", 0.517, 0.0154, 0.967], ["Sr", 0.8174, 0.8611, 0.9365], ["N", 0.9462, 0.213, 0.6926], ["O", 0.8417, 0.18, 0.9665], ["Sc", 0.1712, 0.0098, 0.604], ["Sc", 0.1721, 0.6883, 0.609], ["Sc", 0.01, 0.9283, 0.8785], ["N", 0.8849, 0.2136, 0.6345], ["O", 0.6632, 0.3369, 0.9664], ["O", 0.5058, 0.4914, 0.9683], ["Sc", 0.686, 0.191, 0.9428], ["Sr", 0.7528, 0.576, 0.8831], ["Sc", 0.1442, 0.1581, 0.9463], ["N", 0.5867, 0.2648, 0.8283], ["N", 0.3352, 0.1784, 0.9632], ["N", 0.1433, 0.8443, 0.6377], ["O", 0.5019, 0.6953, 0.694], ["Sr", 0.1695, 0.9376, 0.72], ["N", 0.3429, 0.1637, 0.5851], ["O", 0.8666, 0.7863, 0.7851], ["O", 0.6276, 0.8802, 0.8159], ["Sr", 0.7534, 0.9181, 0.6787], ["Sr", 0.5728, 0.0877, 0.8755], ["O", 0.2581, 0.386, 0.6849], ["O", 0.8423, 0.1647, 0.5815], ["Sc", 0.4286, 0.774, 0.8318], ["O", 0.3447, 0.2092, 0.7197], ["O", 0.2064, 0.0362, 0.7918], ["O", 0.5048, 0.0016, 0.5821], ["O", 0.8401, 0.2555, 0.9149], ["Sr", 0.3856, 0.5928, 0.9467], ["Sr", 0.4023, 0.3003, 0.6597], ["O", 0.1597, 0.9074, 0.8591], ["Sc", 0.4584, 0.8424, 0.7088], ["Sr", 0.8592, 0.5906, 0.7569], ["Sr", 0.6983, 0.64, 0.6105], ["Sc", 0.6261, 0.2965, 0.7862], ["O", 0.4204, 0.8102, 0.871], ["O", 0.9231, 0.5366, 0.8563], ["O", 0.8165, 0.8078, 0.8542], ["O", 0.1514, 0.1442, 0.6393], ["Sc", 0.0103, 0.0026, 0.7804], ["Sr", 0.3846, 0.5029, 0.7269], ["Sr", 0.3952, 0.5691, 0.8813], ["O", 0.3364, 0.6705, 0.5835], ["O", 0.0412, 0.0985, 0.8513], ["O", 0.6257, 0.8078, 0.9667], ["Sc", 0.9878, 0.3514, 0.6032], ["N", 0.4964, 0.1344, 0.6431], ["N", 0.0067, 0.5323, 0.5854], ["O", 0.834, 0.6848, 0.9672], ["O", 0.3624, 0.7684, 0.6351], ["O", 0.415, 0.583, 0.8348], ["O", 0.0212, 0.9835, 0.6938], ["O", 0.4604, 0.1057, 0.7671], ["O", 0.8541, 0.4568, 0.7986], ["Sc", 0.1756, 0.6586, 0.7311], ["O", 0.9955, 0.0018, 0.968], ["O", 0.1561, 0.3366, 0.5824], ["N", 0.4636, 0.5316, 0.6366], ["O", 0.5189, 0.3969, 0.7706], ["O", 0.5263, 0.5049, 0.9126], ["Sc", 0.0443, 0.9477, 0.6555], ["Sr", 0.009, 0.5896, 0.6687], ["Sr", 0.0255, 0.7349, 0.82], ["Sc", 0.9959, 0.69, 0.946], ["Sc", 0.3106, 0.8881, 0.7763], ["Sr", 0.6635, 0.0028, 0.7716], ["O", 0.1755, 0.8442, 0.582], ["Sc", 0.9027, 0.3493, 0.7159], ["Sr", 0.2894, 0.1311, 0.8355], ["O", 0.175, 0.4927, 0.909], ["O", 0.7631, 0.3444, 0.6846], ["Sr", 0.0109, 0.3325, 0.7766], ["O", 0.8572, 0.8689, 0.6384], ["O", 0.9728, 0.5747, 0.7158], ["O", 0.6546, 0.9578, 0.6356], ["Sc", 0.5222, 0.1772, 0.6027], ["Sc", 0.515, 0.3527, 0.9401], ["N", 0.0009, 0.5147, 0.9638], ["Sc", 0.3463, 0.916, 0.6562], ["Sc", 0.3273, 0.2039, 0.7614], ["N", 0.1554, 0.4864, 0.634], ["Sr", 0.0077, 0.2578, 0.8825], ["N", 0.6793, 0.8396, 0.5859]]}, "structure_after_r2scan": {"lattice_angstrom": [[9.228, 5.328, 0.0], [-9.228, 5.328, 0.0], [0.0, 0.0, 49.903]], "sites_fractional": [["Si", 0.0019, 0.5051, 0.5522], ["Si", 0.1711, 0.8336, 0.5495], ["Si", 0.9995, 0.0017, 0.5501], ["Si", 0.1636, 0.3314, 0.5493], ["Si", 0.3336, 0.6652, 0.5495], ["Si", 0.3351, 0.1665, 0.551], ["Si", 0.4955, 0.4956, 0.5487], ["Si", 0.6698, 0.8338, 0.5516], ["Si", 0.501, 0.9983, 0.5485], ["Si", 0.6664, 0.3359, 0.5502], ["Si", 0.8342, 0.6667, 0.5418], ["Si", 0.8338, 0.1644, 0.5492], ["C", 0.1679, 0.6671, 0.5371], ["C", 0.3344, 1.0, 0.5366], ["C", 0.1671, 0.1659, 0.5373], ["C", 0.331, 0.4987, 0.5364], ["C", 0.5016, 0.8314, 0.5371], ["C", 0.4999, 0.3325, 0.5366], ["C", 0.6657, 0.6655, 0.5369], ["C", 0.8337, 0.9981, 0.5367], ["C", 0.6674, 0.1681, 0.5372], ["C", 0.8345, 0.4997, 0.5368], ["C", 0.0027, 0.8351, 0.5372], ["C", 0.9988, 0.3353, 0.5372], ["Si", 0.1673, 0.6664, 0.4992], ["Si", 0.3338, 1.0, 0.499], ["Si", 0.1667, 0.1668, 0.4993], ["Si", 0.3321, 0.4993, 0.4988], ["Si", 0.5004, 0.8331, 0.4992], ["Si", 0.4991, 0.3321, 0.4991], ["Si", 0.6659, 0.6666, 0.4982], ["Si", 0.8333, 0.9999, 0.4991], ["Si", 0.6664, 0.1669, 0.4992], ["Si", 0.8334, 0.4988, 0.4983], ["Si", 0.0012, 0.8344, 0.4982], ["Si", 0.0001, 0.3342, 0.4994], ["C", 0.1667, 0.5, 0.4862], ["C", 0.3333, 0.8333, 0.4862], ["C", 0.1667, 1.0, 0.4862], ["C", 0.3333, 0.3333, 0.4862], ["C", 0.5, 0.6667, 0.4862], ["C", 0.5, 0.1667, 0.4862], ["C", 0.6667, 0.5, 0.4862], ["C", 0.8333, 0.8333, 0.4862], ["C", 0.6667, 1.0, 0.4862], ["C", 0.8333, 0.3333, 0.4862], ["C", 0.0, 0.6667, 0.4862], ["C", 0.0, 0.1667, 0.4862], ["Si", 0.1667, 0.5, 0.4482], ["Si", 0.3333, 0.8333, 0.4482], ["Si", 0.1667, 1.0, 0.4482], ["Si", 0.3333, 0.3333, 0.4482], ["Si", 0.5, 0.6667, 0.4482], ["Si", 0.5, 0.1667, 0.4482], ["Si", 0.6667, 0.5, 0.4482], ["Si", 0.8333, 0.8333, 0.4482], ["Si", 0.6667, 1.0, 0.4482], ["Si", 0.8333, 0.3333, 0.4482], ["Si", 0.0, 0.6667, 0.4482], ["Si", 0.0, 0.1667, 0.4482], ["C", 0.1667, 0.6667, 0.4356], ["C", 0.3333, 0.0, 0.4356], ["C", 0.1667, 0.1667, 0.4356], ["C", 0.3333, 0.5, 0.4356], ["C", 0.5, 0.8333, 0.4356], ["C", 0.5, 0.3333, 0.4356], ["C", 0.6667, 0.6667, 0.4356], ["C", 0.8333, 0.0, 0.4356], ["C", 0.6667, 0.1667, 0.4356], ["C", 0.8333, 0.5, 0.4356], ["C", 0.0, 0.8333, 0.4356], ["C", 0.0, 0.3333, 0.4356], ["Si", 0.1667, 0.6667, 0.3978], ["Si", 0.3333, 0.0, 0.3978], ["Si", 0.1667, 0.1667, 0.3978], ["Si", 0.3333, 0.5, 0.3978], ["Si", 0.5, 0.8333, 0.3978], ["Si", 0.5, 0.3333, 0.3978], ["Si", 0.6667, 0.6667, 0.3978], ["Si", 0.8333, 0.0, 0.3978], ["Si", 0.6667, 0.1667, 0.3978], ["Si", 0.8333, 0.5, 0.3978], ["Si", 0.0, 0.8333, 0.3978], ["Si", 0.0, 0.3333, 0.3978], ["C", 1.0, 0.5, 0.3853], ["C", 0.1667, 0.8333, 0.3853], ["C", 0.0, 0.0, 0.3853], ["C", 0.1667, 0.3333, 0.3853], ["C", 0.3333, 0.6667, 0.3853], ["C", 0.3333, 0.1667, 0.3853], ["C", 0.5, 0.5, 0.3853], ["C", 0.6667, 0.8333, 0.3853], ["C", 0.5, 1.0, 0.3853], ["C", 0.6667, 0.3333, 0.3853], ["C", 0.8333, 0.6667, 0.3853], ["C", 0.8333, 0.1667, 0.3853], ["Si", 1.0, 0.5, 0.3473], ["Si", 0.1667, 0.8333, 0.3473], ["Si", 0.0, 0.0, 0.3473], ["Si", 0.1667, 0.3333, 0.3473], ["Si", 0.3333, 0.6667, 0.3473], ["Si", 0.3333, 0.1667, 0.3473], ["Si", 0.5, 0.5, 0.3473], ["Si", 0.6667, 0.8333, 0.3473], ["Si", 0.5, 1.0, 0.3473], ["Si", 0.6667, 0.3333, 0.3473], ["Si", 0.8333, 0.6667, 0.3473], ["Si", 0.8333, 0.1667, 0.3473], ["C", 0.1667, 0.6667, 0.3347], ["C", 0.3333, 0.0, 0.3347], ["C", 0.1667, 0.1667, 0.3347], ["C", 0.3333, 0.5, 0.3347], ["C", 0.5, 0.8333, 0.3347], ["C", 0.5, 0.3333, 0.3347], ["C", 0.6667, 0.6667, 0.3347], ["C", 0.8333, 0.0, 0.3347], ["C", 0.6667, 0.1667, 0.3347], ["C", 0.8333, 0.5, 0.3347], ["C", 0.0, 0.8333, 0.3347], ["C", 0.0, 0.3333, 0.3347], ["H", 0.1667, 0.6667, 0.3133], ["H", 0.3333, 0.0, 0.3133], ["H", 0.1667, 0.1667, 0.3133], ["H", 0.3333, 0.5, 0.3133], ["H", 0.5, 0.8333, 0.3133], ["H", 0.5, 0.3333, 0.3133], ["H", 0.6667, 0.6667, 0.3133], ["H", 0.8333, 0.0, 0.3133], ["H", 0.6667, 0.1667, 0.3133], ["H", 0.8333, 0.5, 0.3133], ["H", 0.0, 0.8333, 0.3133], ["H", 0.0, 0.3333, 0.3133], ["Si", 0.9987, 0.4991, 0.9978], ["Si", 0.1694, 0.8361, 0.998], ["Si", 0.9963, 0.9972, 0.0006], ["Si", 0.1624, 0.3309, 0.9974], ["Si", 0.3305, 0.6681, 0.0083], ["Si", 0.3322, 0.1681, 0.9982], ["Si", 0.5052, 0.4979, 0.0003], ["Si", 0.6586, 0.8267, 0.9985], ["Si", 0.5021, 0.0035, 0.0002], ["Si", 0.6674, 0.3344, 0.9994], ["Si", 0.8331, 0.6684, 0.9998], ["Si", 0.8347, 0.1675, 0.9994], ["C", 0.1632, 0.6667, 0.0126], ["C", 0.3345, 0.0022, 0.0119], ["C", 0.1655, 0.167, 0.0119], ["C", 0.3338, 0.4999, 0.0112], ["C", 0.4989, 0.8354, 0.013], ["C", 0.4996, 0.3309, 0.0126], ["C", 0.6663, 0.6667, 0.0127], ["C", 0.8277, 0.9964, 0.0118], ["C", 0.6684, 0.1682, 0.0124], ["C", 0.8332, 0.5007, 0.0119], ["C", 0.0015, 0.8334, 0.0125], ["C", 0.0006, 0.3343, 0.012], ["Si", 0.1649, 0.6667, 0.051], ["Si", 0.3332, 0.001, 0.0498], ["Si", 0.1662, 0.1665, 0.0498], ["Si", 0.3329, 0.4989, 0.0508], ["Si", 0.5007, 0.8347, 0.0513], ["Si", 0.5003, 0.3324, 0.0502], ["Si", 0.6675, 0.6669, 0.0502], ["Si", 0.8322, 0.9989, 0.0498], ["Si", 0.667, 0.1676, 0.0502], ["Si", 0.833, 0.4995, 0.0498], ["Si", 0.0007, 0.8336, 0.0501], ["Si", 0.9997, 0.333, 0.0498], ["C", 0.1667, 0.5, 0.063], ["C", 0.3333, 0.8333, 0.063], ["C", 0.1667, 1.0, 0.063], ["C", 0.3333, 0.3333, 0.063], ["C", 0.5, 0.6667, 0.063], ["C", 0.5, 0.1667, 0.063], ["C", 0.6667, 0.5, 0.063], ["C", 0.8333, 0.8333, 0.063], ["C", 0.6667, 1.0, 0.063], ["C", 0.8333, 0.3333, 0.063], ["C", 0.0, 0.6667, 0.063], ["C", 0.0, 0.1667, 0.063], ["Si", 0.1667, 0.5, 0.1009], ["Si", 0.3333, 0.8333, 0.1009], ["Si", 0.1667, 1.0, 0.1009], ["Si", 0.3333, 0.3333, 0.1009], ["Si", 0.5, 0.6667, 0.1009], ["Si", 0.5, 0.1667, 0.1009], ["Si", 0.6667, 0.5, 0.1009], ["Si", 0.8333, 0.8333, 0.1009], ["Si", 0.6667, 1.0, 0.1009], ["Si", 0.8333, 0.3333, 0.1009], ["Si", 0.0, 0.6667, 0.1009], ["Si", 0.0, 0.1667, 0.1009], ["C", 0.1667, 0.6667, 0.1135], ["C", 0.3333, 0.0, 0.1135], ["C", 0.1667, 0.1667, 0.1135], ["C", 0.3333, 0.5, 0.1135], ["C", 0.5, 0.8333, 0.1135], ["C", 0.5, 0.3333, 0.1135], ["C", 0.6667, 0.6667, 0.1135], ["C", 0.8333, 0.0, 0.1135], ["C", 0.6667, 0.1667, 0.1135], ["C", 0.8333, 0.5, 0.1135], ["C", 0.0, 0.8333, 0.1135], ["C", 0.0, 0.3333, 0.1135], ["Si", 0.1667, 0.6667, 0.1514], ["Si", 0.3333, 0.0, 0.1514], ["Si", 0.1667, 0.1667, 0.1514], ["Si", 0.3333, 0.5, 0.1514], ["Si", 0.5, 0.8333, 0.1514], ["Si", 0.5, 0.3333, 0.1514], ["Si", 0.6667, 0.6667, 0.1514], ["Si", 0.8333, 0.0, 0.1514], ["Si", 0.6667, 0.1667, 0.1514], ["Si", 0.8333, 0.5, 0.1514], ["Si", 0.0, 0.8333, 0.1514], ["Si", 0.0, 0.3333, 0.1514], ["C", 1.0, 0.5, 0.1639], ["C", 0.1667, 0.8333, 0.1639], ["C", 0.0, 0.0, 0.1639], ["C", 0.1667, 0.3333, 0.1639], ["C", 0.3333, 0.6667, 0.1639], ["C", 0.3333, 0.1667, 0.1639], ["C", 0.5, 0.5, 0.1639], ["C", 0.6667, 0.8333, 0.1639], ["C", 0.5, 1.0, 0.1639], ["C", 0.6667, 0.3333, 0.1639], ["C", 0.8333, 0.6667, 0.1639], ["C", 0.8333, 0.1667, 0.1639], ["Si", 1.0, 0.5, 0.2018], ["Si", 0.1667, 0.8333, 0.2018], ["Si", 0.0, 0.0, 0.2018], ["Si", 0.1667, 0.3333, 0.2018], ["Si", 0.3333, 0.6667, 0.2018], ["Si", 0.3333, 0.1667, 0.2018], ["Si", 0.5, 0.5, 0.2018], ["Si", 0.6667, 0.8333, 0.2018], ["Si", 0.5, 1.0, 0.2018], ["Si", 0.6667, 0.3333, 0.2018], ["Si", 0.8333, 0.6667, 0.2018], ["Si", 0.8333, 0.1667, 0.2018], ["C", 0.1667, 0.6667, 0.2145], ["C", 0.3333, 0.0, 0.2145], ["C", 0.1667, 0.1667, 0.2145], ["C", 0.3333, 0.5, 0.2145], ["C", 0.5, 0.8333, 0.2145], ["C", 0.5, 0.3333, 0.2145], ["C", 0.6667, 0.6667, 0.2145], ["C", 0.8333, 0.0, 0.2145], ["C", 0.6667, 0.1667, 0.2145], ["C", 0.8333, 0.5, 0.2145], ["C", 0.0, 0.8333, 0.2145], ["C", 0.0, 0.3333, 0.2145], ["H", 0.1667, 0.6667, 0.2359], ["H", 0.3333, 0.0, 0.2359], ["H", 0.1667, 0.1667, 0.2359], ["H", 0.3333, 0.5, 0.2359], ["H", 0.5, 0.8333, 0.2359], ["H", 0.5, 0.3333, 0.2359], ["H", 0.6667, 0.6667, 0.2359], ["H", 0.8333, 0.0, 0.2359], ["H", 0.6667, 0.1667, 0.2359], ["H", 0.8333, 0.5, 0.2359], ["H", 0.0, 0.8333, 0.2359], ["H", 0.0, 0.3333, 0.2359], ["Sr", 0.1296, 0.6684, 0.8821], ["O", 0.2567, 0.7382, 0.8118], ["O", 0.0982, 0.7117, 0.7575], ["Sc", 0.3412, 0.5526, 0.6629], ["Sc", 0.7776, 0.3191, 0.834], ["Sc", 0.3521, 0.0065, 0.9458], ["N", 0.5053, 0.1564, 0.9189], ["N", 0.2477, 0.7093, 0.6926], ["Sc", 0.3275, 0.478, 0.606], ["O", 0.1093, 0.394, 0.7357], ["N", 0.7509, 0.215, 0.7503], ["N", 0.0905, 0.1055, 0.7512], ["Sc", 0.5154, 0.8439, 0.6055], ["Sc", 0.8219, 0.9795, 0.8353], ["N", 0.9604, 0.7341, 0.9075], ["N", 0.3815, 0.7394, 0.7496], ["O", 0.6689, 0.3464, 0.5828], ["Sc", 0.0854, 0.1367, 0.7103], ["Sr", 0.6419, 0.6216, 0.8169], ["N", 0.1659, 0.3334, 0.963], ["O", 0.784, 0.138, 0.8502], ["Sr", 0.5462, 0.1494, 0.7172], ["O", 0.0358, 0.0646, 0.9105], ["N", 0.1786, 0.8352, 0.964], ["Sc", 0.0561, 0.2452, 0.6566], ["O", 0.5496, 0.9657, 0.6874], ["O", 0.8814, 0.0392, 0.7971], ["Sc", 0.0103, 0.3601, 0.9416], ["Sc", 0.8307, 0.9985, 0.611], ["Sc", 0.6912, 0.1299, 0.6573], ["O", 0.4889, 0.4991, 0.5808], ["O", 0.0021, 0.9945, 0.5832], ["O", 0.5128, 0.0081, 0.9671], ["Sr", 0.8122, 0.8439, 0.9366], ["N", 0.9248, 0.156, 0.6918], ["O", 0.8384, 0.1774, 0.9668], ["Sc", 0.1697, 0.0047, 0.6043], ["Sc", 0.1686, 0.6802, 0.6087], ["Sc", 0.0074, 0.9086, 0.8785], ["N", 0.8785, 0.194, 0.6343], ["O", 0.6627, 0.3298, 0.966], ["O", 0.5045, 0.4863, 0.9681], ["Sc", 0.6796, 0.1781, 0.9424], ["Sr", 0.7472, 0.5531, 0.8847], ["Sc", 0.1405, 0.1464, 0.9461], ["N", 0.5601, 0.222, 0.8264], ["N", 0.3326, 0.1702, 0.9632], ["N", 0.1354, 0.8065, 0.6408], ["O", 0.4984, 0.6474, 0.6963], ["Sr", 0.131, 0.8525, 0.7159], ["N", 0.3391, 0.156, 0.5852], ["O", 0.8429, 0.7323, 0.7842], ["O", 0.611, 0.838, 0.8172], ["Sr", 0.7319, 0.8681, 0.677], ["Sr", 0.5354, 0.0502, 0.873], ["O", 0.2427, 0.3393, 0.6857], ["O", 0.8405, 0.1561, 0.5815], ["Sc", 0.4111, 0.727, 0.8322], ["O", 0.3018, 0.1181, 0.7171], ["O", 0.1773, 0.9779, 0.7917], ["O", 0.5041, 0.9955, 0.5817], ["O", 0.837, 0.2462, 0.9156], ["Sr", 0.3773, 0.5812, 0.9474], ["Sr", 0.3916, 0.2649, 0.6596], ["O", 0.1577, 0.889, 0.8586], ["Sc", 0.4434, 0.7867, 0.7099], ["Sr", 0.8375, 0.537, 0.7565], ["Sr", 0.6899, 0.6149, 0.61], ["Sc", 0.6, 0.2382, 0.7838], ["O", 0.402, 0.7714, 0.8708], ["O", 0.8997, 0.5069, 0.8541], ["O", 0.8111, 0.784, 0.8547], ["O", 0.1394, 0.109, 0.6399], ["Sc", 0.9858, 0.9492, 0.7794], ["Sr", 0.367, 0.451, 0.7291], ["Sr", 0.3774, 0.5293, 0.8823], ["O", 0.3337, 0.6646, 0.5832], ["O", 0.0279, 0.0743, 0.8513], ["O", 0.6242, 0.8044, 0.9667], ["Sc", 0.9892, 0.3375, 0.6037], ["N", 0.483, 0.098, 0.641], ["N", 0.0039, 0.5197, 0.5861], ["O", 0.8359, 0.6777, 0.9671], ["O", 0.3596, 0.7393, 0.634], ["O", 0.4047, 0.5399, 0.8358], ["O", 0.9875, 0.9196, 0.6932], ["O", 0.4365, 0.0413, 0.7669], ["O", 0.826, 0.396, 0.7968], ["Sc", 0.1545, 0.595, 0.7307], ["O", 0.9899, 0.9952, 0.9679], ["O", 0.1581, 0.3322, 0.5822], ["N", 0.4578, 0.5025, 0.6379], ["O", 0.4892, 0.3253, 0.7638], ["O", 0.5234, 0.4914, 0.9131], ["Sc", 0.028, 0.9074, 0.6547], ["Sr", 0.9981, 0.5394, 0.6673], ["Sr", 0.0179, 0.7087, 0.8196], ["Sc", 0.9967, 0.6803, 0.9462], ["Sc", 0.2889, 0.8254, 0.7757], ["Sr", 0.6394, 0.9452, 0.7722], ["O", 0.1716, 0.837, 0.5825], ["Sc", 0.8806, 0.2916, 0.7152], ["Sr", 0.2702, 0.109, 0.8328], ["O", 0.1613, 0.4685, 0.9085], ["O", 0.7408, 0.2911, 0.6853], ["Sr", 0.9811, 0.2763, 0.7764], ["O", 0.848, 0.8407, 0.6358], ["O", 0.955, 0.5246, 0.7153], ["O", 0.6511, 0.935, 0.6356], ["Sc", 0.5197, 0.1671, 0.602], ["Sc", 0.5113, 0.3421, 0.9411], ["N", 0.0065, 0.5108, 0.9639], ["Sc", 0.3493, 0.88, 0.6576], ["Sc", 0.2976, 0.1307, 0.7585], ["N", 0.1532, 0.4542, 0.6351], ["Sr", 0.9886, 0.2323, 0.8826], ["N", 0.6748, 0.828, 0.5855]]}, "definitions": "The barrier for holes is the channel's valence edge less the insulator's, and that for electrons is the insulator's conduction edge less the channel's. By our own rule, the glass's valence edge passes over one filled level for every 20 anions, which in oxides usually puts it 0.2 to 0.7 eV under the highest, and with nitrogen can put it further. Its conduction edge passes over up to as many empty levels that are spread over fewer than ten atoms.", "run_times": ["r²SCAN and HSE06 on the channel's crystal (8 atoms): 8 s on 16 vCPUs (Intel Xeon).", "melt, quench and vibrations of the glass with PET-MAD, 6 runs (107 atoms): 1,844 to 2,069 s each on 4 vCPUs (AMD EPYC).", "r²SCAN relaxation of the glass in the DFT code, 6 runs (107 atoms): 149 to 769 s each on 16 vCPUs (AMD EPYC, Intel Xeon).", "levels of the glass in the DFT code, once with HSE06 and twice with dielectric-dependent PBE0, 6 runs (107 atoms): 296 to 974 s each on 16 vCPUs (AMD EPYC, Intel Xeon).", "melt and quench of the insulator on the channel with PET-MAD, 10 runs (285 atoms): 711 to 4,258 s each on 16 vCPUs (AMD EPYC, Intel Xeon).", "r²SCAN relaxation of the stack in the DFT code, 10 runs (381 atoms): 263 to 419 s each on 16 vCPUs (AMD EPYC)."]}